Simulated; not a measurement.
{"formula": "Ca2Pd3Al5", "space_group": "Ibam", "property": "orbital make-up of the electronic states", "method": {"name": "r²SCAN, with Löwdin's projections of the states", "program": "our DFT code", "known_error": "In our tests on 61 crystals, our DFT code and VASP agreed within 0.05 eV on a centre and 1 point on a share nine times in ten, but another choice of orbitals often changes a share by 10 to 60% of itself, and typically moves a centre by 0.1 eV, or by 0.3 for an early metal's d and 0.7 for a metal's p."}, "notes": ["Our DFT code projects the states on free atoms' orbitals, made orthogonal by Löwdin's method, and our own script averages over energy, so counts and shares are approximate.", "A shell's centre is the mean energy of the middle 80% of its filled states, over all its element's atoms, and its marks are the means around their 10% and 90% points. Its count includes its share of the bonds, so a formally empty shell has one too.", "Energies are from the Fermi level, and states are counted down to −12 eV, or −17 for Al 3p. A shell may have gaps between its marks, so its centre is a mean and needn't be a level. Weight in a distant band can pull a mark far out, and the centre too.", "Densities of states are of both spins, and are converged to about 5%, except beside narrow peaks and in dips. Those at the Fermi level are averaged over about 0.1 eV, so beside a steep edge they take in its tail.", "The rest of the states lies in shells that aren't named, such as most elements' outer s, or in no orbital, as between the atoms. Most metals' empty p shells aren't projected on, so their neighbours' counts and shares take in part of that weight.", "The empty d shell of Ca is projected on for the shares, and not for the counts.", "The d shell of Ca is wide enough to take in part of the neighbours' states, so its weight at the Fermi level can be too high."], "values": {"filled_shells": {"Pd 4d": {"electrons_per_atom": 9.4, "centre_eV": -3.8, "lower_mark_eV": -5.0, "upper_mark_eV": -2.5}, "Al 3p": {"electrons_per_atom": 2.3, "centre_eV": -2.83, "lower_mark_eV": -6.3, "upper_mark_eV": -0.5}}, "states_at_the_fermi_level_per_eV_per_atom": 0.41, "mean_states_per_eV_per_atom_in_ranges_from_the_fermi_level": {"−1.5 to 0 eV": 0.44, "−0.3 to 0 eV": 0.38, "0 to 0.3 eV": 0.4, "0 to 1.5 eV": 0.35}, "shares_at_the_fermi_level_percent": {"Al 3p": 52, "Ca 3d": 19, "Pd 4d": 13, "the rest": 15}, "states_at_the_fermi_level_per_eV_per_atom_of_its_element": {"Ca 3d": 0.4, "Pd 4d": 0.18, "Al 3p": 0.43}}, "structure": {"cell": {"a": 10.187, "b": 12.871, "c": 5.751}, "sites": [["Ca", "8j", 0.2234, 0.3524, 0], ["Pd", "4a", 0, 0, 0.25], ["Pd", "8j", 0.0914, 0.6443, 0], ["Al", "4b", 0.5, 0, 0.25], ["Al", "8g", 0, 0.2076, 0.25], ["Al", "8j", 0.1721, 0.089, 0]], "relaxed_in": "r²SCAN", "starting_structure": "a calculated one from the Alexandria database"}, "ground_state": {"method": "r²SCAN", "program": "our DFT code", "energy_above_hull_meV_per_atom": 63, "magnetic_order": "none"}, "notes_on_the_results": {"notes": ["Within 1.5 eV of the Fermi level the density of states, per eV and atom and averaged over about 0.1 eV, is highest (0.51) at −1.20 eV. Within 1.5 eV of the Fermi level it is lowest (0.28) at +1.25 eV."]}, "run_times": {"this_property": ["Our DFT code, r²SCAN single point with density of states, 2 runs (20 atoms, 7×7×7 k-mesh, 13×13×13 k-mesh for the density of states): 69 s to 3.5 min each on 16 vCPUs.", "Of these, the runs added for the analysis of the shells (methods run: r²SCAN) used 18 vCPU-minutes.", "Of these, the runs added for the analysis of the Fermi level (methods run: r²SCAN) used 56 vCPU-minutes.", "A calculation may also rest on runs that weren't added for it."]}}